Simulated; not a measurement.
{"formula": "ScPtSn", "space_group": "P-62c", "property": "surface energy and work function", "of": {"face": "(1 0 -1 0)", "termination": "Sc, with Sc at 0.12 Å and 2 Pt at 0.45 Å beneath it as cut"}, "method": {"name": "r²SCAN on a slab", "program": "dft", "known_error": "In our r²SCAN tests, work functions were 0.2 eV too low on average and up to 0.7 (37 faces of 16 crystals), and five elements' mean surface energies within 21% of measurement; compounds' are untested."}, "notes": ["The surface stress is rough: in our test on one face of a metal, it went from 0.8 to 1.9 N/m with the mesh and the thickness.", "The cut breaks 14.7 Sc–Pt (2.85 to 3.03 Å), 14.7 Sc–Sn (3.07 Å) and 7.3 Pt–Sn (2.73 Å) bonds per nm², for the two new faces together.", "The slab is bare and stoichiometric. A learned potential (PET-OMat) chose its cut and starting positions, from which r²SCAN relaxed it. A reconstruction may have been missed, and no other thickness was tried.", "The values leave out spin–orbit coupling.", "The remaining notes are on the crystal's structure and ground state.", "A real form can lie above another if it is made at high pressure or temperature. DFT can also misrank two forms, as r²SCAN puts rutile above anatase, and hcp Co above bcc."], "structure": {"cell": {"a": 7.414, "c": 7.357}, "sites": [["Sc", "6h", 0.0181, 0.4041, 0.25], ["Pt", "2b", 0, 0, 0.25], ["Pt", "4f", "1/3", "2/3", 0.5377], ["Sn", "6g", 0.7264, 0, 0]], "relaxed_in": "r²SCAN", "starting_structure": "a measured one from the Crystallography Open Database", "slab": {"atoms": 36, "thickness_A": 12.8, "surface_cell": {"a": 7.36, "b": 7.41, "gamma": 90.0}}}, "values": {"surface_energy_J_per_m2": 1.43, "work_function_eV": 3.74, "tensile_surface_stress_averaged_over_directions_N_per_m": 1.7, "outer_atoms_move_out_from_slab_middle_A": {"Sc": -0.28}}, "ground_state": {"method": "r²SCAN", "program": "dft", "energy_above_hull_meV_per_atom": 28, "magnetic_order": "none"}, "notes_on_the_results": {"notes": ["The remaining notes are on the crystal's structure and ground state.", "The crystal lies 28 meV per atom above another structure of this formula, one from OQMD in space group F-43m."]}, "run_times": {"this_property": ["The learned potential PET-OMat, first guess at the structure, which DFT may not use (18 atoms): 8 s on 4 vCPUs (AMD EPYC).", "The learned potential PET-OMat, screening and relaxations of candidate slabs, 3 runs (at most 112 atoms): from 58 s (1 face) to 3.7 min (12 faces) on 16 vCPUs (AMD EPYC), summing to 5.9 min.", "r²SCAN relaxation in a fixed cell, 5 runs (cell with vacuum): from 63 s (36 atoms, 25 k-points, 5 steps) to 10 min (72 atoms, 15 k-points, 9 steps) on 16 vCPUs, summing to 18 min.", "r²SCAN single point, 6 runs: from 30 s (18 atoms, 576 k-points) to 11 min (72 atoms, 40 k-points, cell with vacuum) on 16 vCPUs, summing to 18 min.", "r²SCAN single point, 2 runs (18 atoms): 5.2 min (750 k-points) and 21 min (704 k-points) on 4 vCPUs.", "r²SCAN single point (72 atoms, 30 k-points, cell with vacuum): 10 s on one H100 GPU.", "Together these used 13 vCPU-hours and 10 s of an H100.", "These runs were for 5 cuts of its faces together."]}}